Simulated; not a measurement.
{"formula": "Bi2(SeO3)3", "space_group": "P2_1/c", "property": "point defect", "of": {"defect": "O vacancy", "site": ["O", "4e", 0.057, 0.0506, 0.4326]}, "method": {"name": "HSE06 supercell at one k-point, with the atoms held where r²SCAN left them after a search in PBEsol, and corrected for its size", "program": "VASP 6.6.1, with our DFT code for the band gap and the permittivities, and pydefect 0.10.1 for the correction", "known_error": "Seven anion vacancies' levels were 0.5 eV from measured ones on average."}, "notes": ["Charges from +2 to 0 were calculated, in a supercell of 112 atoms whose images lie 9.5 Å apart. There, at one mean-value k-point, away from Γ, VASP relaxed seven defect structures with PBEsol, and then, with r²SCAN, the best at each charge that the defect held. A relaxation stops, often at its first step in the second functional, once it is predicted to gain under 4 meV more in the first or 8 meV in the second, and that gain is counted. One that runs out of steps may have up to 50 meV left. The size correction (after Kumagai and Oba) uses a static permittivity of 15 to 26 by axis. Of three sites it is on the one that is lowest at a charge of +2, by 0.07 and 0.67 eV in PBEsol. Its other charges were started only there, and on another site its levels may differ. Of the nine sites that O has, only three were calculated.", "In such a compound of Bi, HSE06's gap may be too wide as well as too narrow, and the levels' depths err with it.", "The remaining notes are on the crystal's structure and ground state.", "With spin–orbit coupling a gap in r²SCAN is usually too narrow, so it needn't be nearer the real one than the gap without."], "caution": "Some of these results are doubtful; see the notes after them.", "values": {"host_band_gap_eV": 4.78, "stable_charges": [2, 1, 0], "further_charges_may_be_stable": true, "transition_levels": [{"charges": "+2/+1", "above_valence_band_eV": 1.35, "below_conduction_band_eV": 3.43}, {"charges": "+1/0", "above_valence_band_eV": 2.23, "below_conduction_band_eV": 2.55}]}, "structure": {"cell": {"a": 13.543, "b": 4.735, "c": 15.402, "beta": 117.67}, "sites": [["Bi", "4e", 0.1534, 0.1377, 0.3439], ["Bi", "4e", 0.3313, 0.1332, 0.6887], ["Se", "4e", 0.0682, 0.7165, 0.1234], ["Se", "4e", 0.3293, 0.6224, 0.5185], ["Se", "4e", 0.4286, 0.5934, 0.8673], ["O", "4e", 0.0452, 0.6505, 0.7181], ["O", "4e", 0.057, 0.0506, 0.4326], ["O", "4e", 0.1567, 0.0551, 0.6827], ["O", "4e", 0.2131, 0.7039, 0.4109], ["O", "4e", 0.288, 0.6789, 0.6061], ["O", "4e", 0.2976, 0.0359, 0.293], ["O", "4e", 0.3179, 0.2377, 0.0102], ["O", "4e", 0.4127, 0.5573, 0.3395], ["O", "4e", 0.4892, 0.0337, 0.3003]], "relaxed_in": "r²SCAN", "starting_structure": "a measured one from the Crystallography Open Database"}, "ground_state": {"method": "r²SCAN", "program": "our DFT code", "energy_above_hull_meV_per_atom": 0, "magnetic_order": "none"}, "notes_on_the_results": {"notes": ["VASP then ran HSE06 on three of the defect's structures and on the perfect cell, with the atoms held. Those are the states that were stable in r²SCAN or might become so, and the hybrid hasn't tested any other charge. The valence-band top is the perfect cell's highest level, moved by r²SCAN's step from its k-point to the true top, and the gap of 4.8 eV is HSE06's by our DFT code. These values leave out spin–orbit coupling, which narrows the ground state's gap by 0.72 eV.", "As the Fermi level rises through the gap, the defect's charge goes from +2 to +1, then 0. (+2/+1) lies 1.35 eV above the valence-band top and 3.43 eV below the conduction-band bottom. (+1/0) lies 2.23 eV above the valence-band top and 2.55 eV below the conduction-band bottom. No negative state was found to be stable in the gap.", "Counting from the valence-band top, the study from r²SCAN's energies, in the same gap, has (+2/+1) at 1.34 eV; (+1/0) at 2.18 eV.", "At a charge of +2, its nearest Se (at first 1.70 Å away) moves about 0.35 Å outwards. At a charge of +1, with one unpaired electron and 56% of the atoms' spin on one Se, its nearest Se (at first 1.70 Å away) moves about 0.15 Å outwards. At a charge of 0, its nearest Se (at first 1.70 Å away) moves about 0.2 Å inwards.", "No run was made at a negative charge, since the search stops where PBEsol shows no level of the defect's own for more electrons, so such a state isn't ruled out.", "The remaining notes are on the crystal's structure and ground state.", "The ground state's band edges weren't searched for again with spin–orbit coupling, so its gap with that may be too wide.", "Without spin–orbit coupling, a wide gap in r²SCAN of an oxide of Bi is typically within about 10% of the measured edge of absorption."]}, "run_times": {"this_property": ["Our DFT code, HSE06 single point with band energies (56 atoms, 8 k-points, bands at 5 k-points): 7.0 min on 32 vCPUs (AMD EPYC).", "Our DFT code, r²SCAN single point with band energies (56 atoms, 30 k-points, bands at 4 k-points): 17 s on 16 vCPUs (AMD EPYC).", "Our DFT code, r²SCAN DFPT Γ-point phonons, permittivity and Born charges with their ground state (56 atoms, 15 k-points, further k-points of its own for the field's response): 7.0 min on 16 vCPUs (AMD EPYC).", "pydefect, finite-size charge corrections, 10 runs: 3 to 4 s each on 4 vCPUs, summing to 32 s.", "Its runs, timed or not, include those on the perfect crystal, and the semilocal search for the defect's structures."]}}